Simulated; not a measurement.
{"formula": "CdRh2O4", "space_group": "Fd-3m", "property": "electric field gradients and quadrupole couplings", "method": {"name": "r²SCAN", "program": "dft", "known_error": "In our tests on 74 crystals, 83 quadrupole couplings of various elements lay typically 10% from the measured ones, and within 25% four times in five, though small ones can be far off."}, "notes": ["The gradients are for atoms at rest. Vzz is the tensor's principal value of largest size. A coupling is the size of eQVzz/h, for the isotope's tabulated quadrupole moment Q (Stone, IAEA, INDC(NDS)-0833, 2021).", "The remaining notes are on the crystal's structure and ground state.", "The gap of an oxide of Zn, Cd, In or tetravalent Sn in r²SCAN is often half the real one."], "values": {"sites": {"Cd": {"Vzz_1e21_V_per_m2": 0.0}, "Rh": {"Vzz_1e21_V_per_m2": -1.57, "asymmetry": 0.0}, "O": {"Vzz_1e21_V_per_m2": -1.08, "asymmetry": 0.0, "Vzz_axis": "along ⟨111⟩ (towards a neighbouring Cd)", "isotope": "17O", "quadrupole_coupling_size_MHz": 0.67, "highest_NQR_line_MHz": 0.201}}}, "structure": {"origin_choice": 2, "cell": {"a": 8.795}, "sites": [["Cd", "8a", 0.125, 0.125, 0.125], ["Rh", "16d", 0.5, 0.5, 0.5], ["O", "32e", 0.2679, 0.2679, 0.2679]], "relaxed_in": "r²SCAN", "starting_structure": "a measured one from the Crystallography Open Database"}, "ground_state": {"method": "r²SCAN", "program": "dft", "energy_above_hull_meV_per_atom": 0, "magnetic_order": "none"}, "notes_on_the_results": {"notes": ["Among the atoms of O, Vzz lies along 4 different directions.", "By Löwdin's projections, O's p orbital along the axis of Vzz holds 1.71 electrons, and the two across it 1.65 each on average. These counts move charge from anions to cations, so they compare only between sites with like neighbours, and to about 0.03 electron. In our tests an imbalance of under 0.2 electron followed the gradient poorly."]}, "run_times": {"this_property": ["r²SCAN single point with electric field gradients (14 atoms, 6×6×6 k-mesh): 6 s on 4 vCPUs (AMD EPYC).", "r²SCAN single point (14 atoms, 6×6×6 k-mesh): 9 s on 4 vCPUs (AMD EPYC).", "Together these used 60 vCPU-seconds."]}}